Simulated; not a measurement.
{"title": "On fluorinated α-Al₂O₃(0001), with 10.2 F per nm², one Al atom takes 3 hfac in exchange for the surface's halide", "sort": "ligand exchange", "process": "A model of a step in thermal atomic layer etching. Materials and reagents are varied systematically, so this pair needn't be a known or workable etch.", "surface": "fluorinated α-Al₂O₃(0001), with 10.2 F per nm². The reacting atom is one of the top Al atoms, chosen for its bonds to F. As prepared it has 2 O and 2 F as neighbours, of which 1 F is terminal. But the starting surface here is a rebuilt form that a search found, 0.97 eV below the prepared one in r²SCAN+rVV10, in which the Al atom has moved 5.5 Å and has 3 F and 3 O as neighbours.", "notation": "Each energy is that of its equation's right side less the left, so it's negative where energy is released. What isn't in square brackets is a gas. hfac is hexafluoroacetylacetonate.", "series": [{"series": "On fluorides and fluorinated surfaces, a metal atom takes 3 hfac in exchange for the surface's halide", "what_changes": "the surface", "here": "fluorinated α-Al₂O₃(0001), with 10.2 F per nm²"}, {"series": "On surfaces of Al₂O₃ that end in a halide, a metal atom takes 3 hfac in exchange for the surface's halide", "what_changes": "the face or the site", "here": "fluorinated α-Al₂O₃(0001), with 10.2 F per nm²"}, {"series": "On fluorinated α-Al₂O₃(0001), with 10.2 F per nm², one Al atom takes 3 of an anionic ligand in exchange for the surface's halide", "what_changes": "the ligand", "here": "hfac"}, {"series": "On fluorinated α-Al₂O₃(0001), with 10.2 F per nm², one Al atom takes one hfac after another", "what_changes": "their number", "here": 3}, {"series": "On fluorides and fluorinated surfaces, a metal atom takes as many hfac as its valence", "what_changes": "the surface", "here": "fluorinated α-Al₂O₃(0001), with 10.2 F per nm²"}], "method": {"slab": "The slab was cut from the bulk crystal, with 4 Al–O₃–Al layers, of which the lowest is held. Some of the top layer's O were each exchanged for two F, at places that were sought with the learned potential PET-MAD and ranked in r²SCAN+rVV10. Its back has the same ending, which is held too. For this record DFT relaxed all but the 42 held atoms of the slab's 154 (Al₅₆O₇₀F₂₈), in a periodic cell of 12.58 by 12.58 Å at 120° (1.37 nm²) that is 30 Å high.", "dft": "Plane-wave PAW DFT in our DFT code, with a cutoff of 570 eV (around which the plane waves fade out), the Γ point alone, Gaussian smearing of 0.02 eV and a dipole correction. Each gas is one molecule in a box, at the same cutoff. Structures were converged on r²SCAN+rVV10's own forces, to 0.03 eV/Å unless a doubt says otherwise, by our optimiser, in which a learned potential only chooses the next point. Each energy is then a single point with a search for lower electronic states, magnetic ones included. The values in HSE06-D3(BJ), rev-vdW-DF2, RPBE and ωB97M-V are such single points on r²SCAN+rVV10's structures, and not those methods' own minima or saddles. RPBE has no dispersion term, so can put a state that dispersion binds, as it does a large adsorbed molecule, far too high.", "search": "Each changed surface was searched with the potential PET-MAD-S 1.6, learned from r²SCAN without spin, with D3(BJ) added, in 528 to 720 relaxations from random starts, short hot dynamics, ligands placed anew and hops of anions. Only forms in which every ligand is whole and bonded to the reacting atom, and no other metal atom has moved by over 1.6 Å, were counted. Those counts include a deeper search, from new starts and with more moves of anions, for the starting surface, the surface with 2 hfac on its Al atom and 2 F fewer, the surface with 3 hfac on its Al atom and 3 F fewer and the surface without its Al atom and 3 F. The prepared surface stays the start unless DFT puts another form over 0.1 eV lower. A further search began from a form of the state before that DFT had relaxed. The vacancy was also searched without the limit on moves, which found nothing over 0.1 eV below the given form. More starts were then made from these states' forms and their relatives' (with other ligands, or more or fewer, on this slab or a like one), and most were first relaxed and ranked with a second learned potential. Such a start led DFT to the given form of [the starting surface], [the surface with 2 hfac on its Al atom and 2 F fewer], [the surface with 3 hfac on its Al atom and 3 F fewer] and [the surface without its Al atom and 3 F]. This record's counts and times leave out that ranking, and the starts that weren't kept. Molecules' shapes and spins were searched with the learned potential OrbMol-v2. DFT relaxed the lowest one or few of each, and its own lowest is given. A lower form may exist."}, "known_errors": ["This sort missed our check against the temperatures at which chlorosilanes and TiCl₄ begin to etch fluoride powders, which tests only an order. Over 17 cases, the energy of an atom's whole removal from one flat face in r²SCAN+rVV10 put 28 of 38 like pairs (74%) in the measured order, where the mark was 75% and chance gives 50%. Those cases rest on seven slabs, and no other ligand or sort of surface was tested.", "A search with twice the effort and another seed led DFT to a form of one of the changed surfaces over 0.1 eV lower in 11 of 46 repeated cases (by up to 1.33 eV). Those repeats were made without any deeper search. On halides, slabs with 1.5 to 2.1 times the atoms changed 12 cases' energies by 0.076 eV on average (2.1% of their mean size), and by at most 0.22. VASP, on the same structures and where it found the same total moments, changed 26 cases' energies by 0.035 eV on average (1.3% of their mean size), and by at most 0.18. A finer k-mesh changed 24 cases' energies by 0.007 eV on average (0.2% of their mean size), and by at most 0.08.", "With two or more ligands on the atom, one search alone can miss a far lower form. ", "Molecules and crystals passed our check of the changes between like cases, against measured or tabulated enthalpies, which include the vibrations that these energies lack. r²SCAN+rVV10's mean errors, with their shares of the enthalpies' mean size, were 0.17 eV (5%) for 19 sublimations of halides, 0.10 eV (9%) for 13 gaseous dimers and adducts, 0.31 eV (33%) for 9 gas reactions that each exchange two to four F for Cl (half of it from InF₃ alone) and 0.33 eV (35%) for 4 reactions that form gaseous acetylacetonates. In the first two groups its values mostly lie above the enthalpies. On r²SCAN+rVV10's structures the four shares were 4, 8, 50 and 52% in HSE06-D3(BJ); 11, 10, 39 and 46% in rev-vdW-DF2; 43, 42, 41 and 53% in RPBE; 4, 5, 35 and 24% in ωB97M-V.", "Energies are electronic ones, extrapolated to no smearing, with no zero-point, thermal or entropy terms and no spin–orbit coupling. They hold for this slab and coverage, and the slab's size wasn't varied for this case.", "These are differences between minima. No barrier was calculated, nor any decomposition of the ligands, and each gas is the one written molecule, though some would condense or form larger ones."], "doubts": ["Some of these results are doubtful; see the notes after them."], "values": [{"quantity": "energy to take up the last ligand from its acid", "definition": "[the surface with 2 hfac on its Al atom and 2 F fewer] + Hhfac → [the surface with 3 hfac on its Al atom and 3 F fewer] + HF", "eV": {"r²SCAN+rVV10": 0.15, "ωB97M-V": 0.1}}, {"quantity": "energy for the atom to leave with its ligands", "definition": "[the surface with 3 hfac on its Al atom and 3 F fewer] → [the surface without its Al atom and 3 F] + Al(hfac)₃", "eV": {"r²SCAN+rVV10": 3.72, "HSE06-D3(BJ)": 3.04, "rev-vdW-DF2": 2.72, "ωB97M-V": 3.74}}, {"quantity": "energy for the atom to leave as its plain halide", "definition": "[the starting surface] → [the surface without its Al atom and 3 F] + AlF₃", "eV": {"r²SCAN+rVV10": 4.46, "HSE06-D3(BJ)": 4.29, "rev-vdW-DF2": 3.89, "RPBE": 2.86, "ωB97M-V": 4.3}, "agreement": "The 4 methods with dispersion agree on the sign, and span 0.57 eV, or 13% of r²SCAN+rVV10's value. RPBE, without dispersion, has the same sign as r²SCAN+rVV10."}, {"quantity": "energy of the whole removal from this site", "definition": "[the starting surface] + 3 Hhfac → [the surface without its Al atom and 3 F] + Al(hfac)₃ + 3 HF", "eV": {"r²SCAN+rVV10": 2.9, "HSE06-D3(BJ)": 2.82, "rev-vdW-DF2": 2.67, "RPBE": 2.4, "ωB97M-V": 2.71}, "agreement": "The 4 methods with dispersion agree on the sign, and span 0.23 eV, or 8% of r²SCAN+rVV10's value. RPBE, without dispersion, has the same sign as r²SCAN+rVV10."}], "notes": ["In the search for the surface with 2 hfac on its Al atom and 2 F fewer, the learned potential met a form 0.46 eV below the given one, in which a ligand was no longer bonded to the reacting atom, and which DFT didn't calculate. That form was passed over, so the state may be metastable.", "With 3 hfac, 1 of the surface's own F has gone to a new site, and that state's energy includes this, on which the methods can differ much."], "states": {"about": "All of these are r²SCAN+rVV10's, unless a key names another method. An atom's number is its place in the cell, and a bonded neighbour is any atom within about 1.3 times the sum of the covalent radii. A slab's gap and edges are those of the whole thin slab at its k-points, surface states and underside included, so they aren't the material's own. Where a molecule has no bound empty level, its LUMO is a state of its box. The dipole is the whole cell's, and is positive where its positive end is on top. Numbers differ from state to state. Positions are those of the reacting atom, its ligands and their bonded neighbours, or of the atoms around a vacancy, with the vacuum along +z.", "each": [{"state": "the starting surface", "formula": "Al₅₆O₇₀F₂₈", "other_starts_relaxed_by_dft_lie_higher_by_eV": [0.2, 0.27, 0.4, 0.97], "bonded_neighbours_Å": {"Al144": "F136 1.73, F149 1.85, F150 1.91, O127 1.89, O125 1.92, O121 1.93"}, "bonds_that_tie_it_to_the_surface_Å": {"Al144": [1.73, 1.85, 1.89, 1.91, 1.92, 1.93]}, "bader_charges_e": {"Al144": 2.62}, "gap_eV": {"r²SCAN+rVV10": 5.84, "HSE06-D3(BJ)": 6.89}, "band_edges_from_the_vacuum_eV": {"r²SCAN+rVV10": {"highest_filled": -8.89, "lowest_empty": -3.05}, "HSE06-D3(BJ)": {"highest_filled": -9.8, "lowest_empty": -2.9}}, "dipole_e_Å": 0.89, "positions_Å": "O121 10.51 3.51 14.92; O125 9.64 1.13 14.73; O127 12.09 1.51 14.76; F136 9.49 2.67 16.96; Al144 10.77 1.96 16.04; F149 10.54 0.27 16.77; F150 12.40 2.51 16.88"}, {"state": "the surface with 2 hfac on its Al atom and 2 F fewer", "formula": "Al₅₆C₁₀H₂O₇₄F₃₈", "other_starts_relaxed_by_dft_lie_higher_by_eV": [0.07, 0.15, 0.16, 0.45, 0.55, 1.19, 1.21, 1.36, 1.39], "bonded_neighbours_Å": {"Al144": "F136 1.75, O127 1.87, O179 1.87, O125 1.89, O121 1.90, O153 1.97"}, "bonds_that_tie_it_to_the_surface_Å": {"Al144": [1.75, 1.87, 1.89, 1.9]}, "ligands'_bonds_to_metal_atoms_Å": ["hfac: O153–Al143 1.93, O153–Al144 1.97, O165–Al145 1.91", "hfac: O167–Al145 1.90, O179–Al144 1.87, O179–Al145 2.20"], "rise_from_its_starting_place_Å": 0.0, "bader_charges_e": {"Al144": 2.61, "O153": -1.42, "O165": -1.3, "O167": -1.28, "O179": -1.39, "sum over the ligands": -1.81}, "gap_eV": {"r²SCAN+rVV10": 2.8, "HSE06-D3(BJ)": 3.99}, "dipole_e_Å": 2.03}, {"state": "the surface with 3 hfac on its Al atom and 3 F fewer", "formula": "Al₅₆C₁₅H₃O₇₆F₄₃", "other_starts_relaxed_by_dft_lie_higher_by_eV": [0.61, 0.61, 0.63, 1.4], "bonded_neighbours_Å": {"Al144": "O166 1.80, O127 1.87, O180 1.89, O121 1.91, O125 1.94, O164 2.04"}, "bonds_that_tie_it_to_the_surface_Å": {"Al144": [1.87, 1.91, 1.94]}, "ligands'_bonds_to_metal_atoms_Å": ["hfac: O152–Al141 1.88, O164–Al141 1.95, O164–Al144 2.04", "hfac: O166–Al144 1.80, O178–Al145 1.86", "hfac: O180–Al143 2.22, O180–Al144 1.89, O192–Al143 1.87"], "rise_from_its_starting_place_Å": 0.09, "bader_charges_e": {"Al144": 2.62, "O152": -1.28, "O164": -1.39, "O166": -1.37, "O178": -1.29, "O180": -1.39, "O192": -1.3, "sum over the ligands": -2.69}, "gap_eV": {"r²SCAN+rVV10": 2.64, "HSE06-D3(BJ)": 3.53}, "band_edges_from_the_vacuum_eV": {"r²SCAN+rVV10": {"highest_filled": -7.43, "lowest_empty": -4.79}, "HSE06-D3(BJ)": {"highest_filled": -7.96, "lowest_empty": -4.43}}, "dipole_e_Å": 2.05, "positions_Å": "O121 10.44 3.53 14.96; O125 9.66 1.09 14.91; O127 12.17 1.50 15.00; Al141 8.80 4.08 15.60; Al143 9.86 -0.68 15.49; Al144 10.80 2.06 16.13; Al145 13.85 1.30 15.87; O152 8.07 5.16 16.95; C153 7.48 4.79 17.99; C154 7.03 5.91 18.95; F155 8.11 6.28 19.66; F156 6.56 6.97 18.33; F157 6.12 5.45 19.82; C158 7.30 3.45 18.37; C159 8.09 2.48 17.81; C160 7.78 1.03 18.20; F161 8.58 0.56 19.16; F162 7.91 0.23 17.13; F163 6.53 0.93 18.63; O164 9.07 2.73 16.98; H165 6.57 3.19 19.12; O166 11.81 3.06 17.24; C167 12.21 4.02 17.98; C168 11.13 5.01 18.46; F169 10.57 5.58 17.37; F170 10.14 4.38 19.11; F171 11.60 5.95 19.25; C172 13.49 4.21 18.42; C173 14.53 3.34 18.04; C174 15.81 3.30 18.89; F175 16.02 4.43 19.56; F176 15.68 2.31 19.79; F177 16.88 3.04 18.14; O178 14.51 2.51 17.12; H179 13.70 5.00 19.11; O180 10.71 0.49 17.18; C181 11.19 0.00 18.28; C182 11.63 0.94 19.43; F183 12.86 1.41 19.36; F184 11.53 0.31 20.61; F185 10.78 1.99 19.48; C186 11.06 -1.32 18.65; C187 10.11 -2.11 18.00; C188 9.39 -3.17 18.85; F189 10.22 -3.77 19.71; F190 8.46 -2.52 19.58; F191 8.77 -4.08 18.12; O192 9.60 -1.90 16.88; H193 11.43 -1.64 19.61"}, {"state": "Hhfac", "formula": "C₅H₂O₂F₆", "bonded_neighbours_Å": {"H1": "O14 1.01"}, "bader_charges_e": {"H1": 0.65, "O14": -1.16}}, {"state": "HF", "formula": "HF", "bonded_neighbours_Å": {"H1": "F2 0.92"}, "bader_charges_e": {"H1": 0.72, "F2": -0.72}}, {"state": "the surface without its Al atom and 3 F", "formula": "Al₅₅O₇₀F₂₅", "other_starts_relaxed_by_dft_lie_higher_by_eV": [0.55, 0.56, 0.66, 0.76, 0.76, 0.93], "bonded_neighbours_Å": {"O125": "Al143 1.69, Al119 1.81, Al106 1.92", "O127": "Al144 1.74, Al113 1.78, Al106 1.87", "O121": "Al141 1.74, Al117 1.78, Al106 1.86", "Al141": "F147 1.64, F134 1.88, O133 1.74, O121 1.74", "Al143": "O125 1.69, O120 1.70, O129 1.71", "F148": "Al144 1.64", "Al119": "O133 1.77, O125 1.81, O88 1.90, O101 1.94, O98 2.00, F136 1.81", "F136": "Al119 1.81, Al110 1.83"}, "gap_eV": {"r²SCAN+rVV10": 5.66, "HSE06-D3(BJ)": 6.65}, "dipole_e_Å": 0.97, "positions_Å": "Al119 8.04 1.61 13.92; O121 10.47 3.60 14.77; O125 9.54 1.13 14.81; O127 12.18 1.55 14.78; F136 6.96 0.37 14.67; Al141 8.96 3.99 15.53; Al143 9.84 -0.53 15.00; F148 13.44 2.67 17.14"}, {"state": "Al(hfac)₃", "formula": "AlC₁₅H₃O₆F₁₈", "bonded_neighbours_Å": {"Al1": "O16 1.88, O28 1.88, O14 1.88, O42 1.88, O2 1.88, O30 1.88"}, "bader_charges_e": {"Al1": 2.62, "O2": -1.29, "O14": -1.29, "O16": -1.29, "O28": -1.29, "O30": -1.29, "O42": -1.29}, "homo_lumo_gap_eV": {"r²SCAN+rVV10": 3.22, "HSE06-D3(BJ)": 4.06}, "positions_Å": "Al1 10.57 10.66 10.75; O2 9.05 9.56 10.57; C3 8.79 8.75 9.65; C4 7.54 7.91 9.91; F5 7.70 7.19 11.03; F6 6.48 8.70 10.07; F7 7.28 7.05 8.91; C8 9.52 8.56 8.48; C9 10.66 9.33 8.25; C10 11.44 9.17 6.94; F11 11.50 10.34 6.30; F12 12.69 8.77 7.20; F13 10.88 8.27 6.12; O14 11.14 10.20 9.03; H15 9.20 7.84 7.75; O16 9.60 12.11 10.07; C17 9.97 13.31 9.95; C18 8.89 14.23 9.38; F19 8.50 13.79 8.17; F20 7.82 14.23 10.18; F21 9.31 15.49 9.25; C22 11.22 13.82 10.28; C23 12.20 12.97 10.76; C24 13.59 13.53 11.11; F25 13.89 13.26 12.38; F26 14.52 12.95 10.33; F27 13.67 14.85 10.93; O28 12.09 11.73 10.96; H29 11.43 14.87 10.14; O30 11.52 9.18 11.43; C31 11.49 8.72 12.61; C32 12.27 7.41 12.77; F33 12.21 6.93 14.01; F34 13.56 7.60 12.45; F35 11.77 6.48 11.94; C36 10.84 9.28 13.70; C37 10.14 10.47 13.55; C38 9.48 11.13 14.76; F39 9.65 10.42 15.88; F40 8.16 11.26 14.55; F41 9.99 12.35 14.96; O42 10.00 11.13 12.48; H43 10.89 8.80 14.67"}, {"state": "AlF₃", "formula": "AlF₃", "bonded_neighbours_Å": {"Al1": "F4 1.63, F3 1.63, F2 1.63"}, "bader_charges_e": {"Al1": 2.6, "F4": -0.87}}]}, "notes_on_the_results": {"doubts": ["In the surface with 3 hfac on its Al atom and 3 F fewer the ligands come within 2.5 Å of their periodic images, so its energy is that of a crowded layer."]}, "run_times": ["r²SCAN+rVV10 relaxation in our DFT code, with the learned potential PET-MAD choosing the steps, 45 runs (150 to 193 atoms): 64 to 509 s each on 16 vCPUs (AMD EPYC, AMD EPYC 9755, Intel Xeon, Intel Xeon 6975P-C).", "r²SCAN+rVV10 single point in our DFT code, with a search for lower electronic states, 44 runs (150 to 193 atoms): 54 to 350 s each on 16 vCPUs (AMD EPYC, AMD EPYC 9755, Intel Xeon, Intel Xeon 6975P-C).", "search for low forms with the learned potential PET-MAD and D3(BJ), 15 runs (150 to 193 atoms): 1,534 to 7,473 s each on 16 vCPUs (AMD EPYC, Intel Xeon).", "search for low forms with the learned potential PET-MAD and D3(BJ), 2 runs (154 atoms): 2,964 to 3,187 s each on 32 vCPUs (AMD EPYC, Intel Xeon).", "rev-vdW-DF2 single point in our DFT code, with a search for lower electronic states, 5 runs (150 to 193 atoms): 95 to 143 s each on 16 vCPUs (AMD EPYC 9755).", "RPBE single point in our DFT code, with a search for lower electronic states, 5 runs (150 to 193 atoms): 62 to 93 s each on 16 vCPUs (AMD EPYC 9755).", "HSE06-D3(BJ) single point in our DFT code, with a search for lower electronic states, 5 runs (150 to 193 atoms): 13 to 21 s each on one H100.", "ωB97M-V single point in our DFT code, with a search for lower electronic states, 5 runs (150 to 193 atoms): 32 to 36 s each on one H100.", "search for a molecule's low forms with the learned potential OrbMol-v2, 4 runs (2 to 43 atoms): 16 to 205 s each on 8 vCPUs (AMD EPYC, Intel Xeon).", "r²SCAN+rVV10 relaxation of a molecule in our DFT code, with the learned potential OrbMol-v2 choosing the steps, 4 runs (2 to 43 atoms): 12 to 61 s each on 16 vCPUs (AMD EPYC).", "r²SCAN+rVV10 single point of a molecule in our DFT code, with a search for lower electronic states, 2 runs (15 to 43 atoms): 29 to 72 s each on 16 vCPUs (AMD EPYC).", "rev-vdW-DF2 single point of a molecule in our DFT code, with a search for lower electronic states, 2 runs (15 to 43 atoms): 20 to 44 s each on 16 vCPUs (AMD EPYC).", "RPBE single point of a molecule in our DFT code, with a search for lower electronic states, 2 runs (15 to 43 atoms): 13 to 28 s each on 16 vCPUs (AMD EPYC).", "HSE06-D3(BJ) single point of a molecule in our DFT code, with a search for lower electronic states, 2 runs (15 to 43 atoms): 19 to 20 s each on one H200.", "ωB97M-V single point of a molecule in our DFT code, with a search for lower electronic states, 2 runs (15 to 43 atoms): 22 to 32 s each on one H200.", "r²SCAN+rVV10 single point of a molecule in our DFT code, with a search for lower electronic states, 2 runs (2 to 4 atoms): 29 to 32 s each on 8 vCPUs (AMD EPYC).", "rev-vdW-DF2 single point of a molecule in our DFT code, with a search for lower electronic states, 2 runs (2 to 4 atoms): 18 s each on 8 vCPUs (AMD EPYC).", "RPBE single point of a molecule in our DFT code, with a search for lower electronic states, 2 runs (2 to 4 atoms): 9 to 10 s each on 8 vCPUs (AMD EPYC).", "HSE06-D3(BJ) single point of a molecule in our DFT code, with a search for lower electronic states, 2 runs (2 to 4 atoms): 19 to 20 s each on 8 vCPUs (AMD EPYC).", "ωB97M-V single point of a molecule in our DFT code, with a search for lower electronic states, 2 runs (2 to 4 atoms): 63 to 66 s each on 8 vCPUs (AMD EPYC)."]}